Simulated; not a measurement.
{"formula": "BiCdO2Cl", "space_group": "P2_1/m", "property": "the gap in a hybrid that is tuned to an exact condition in this crystal", "method": {"name": "an optimally tuned hybrid, starting from the crystal as relaxed in r²SCAN+rVV10", "program": "Our DFT code; Quantum ESPRESSO 7.5 and the patched development version 8.0dev_s227 for the tuning; Wannier90 4.0.3", "run_in": "an optimally tuned hybrid with spin–orbit coupling", "in_general": "It is a PBE-based variant of Wing et al.'s hybrid (arXiv:2012.03278). Exact exchange has a share 1/ε∞ at long range. At short range it is tuned until removing an electron from a valence Wannier function costs its level's depth. Elements beyond Ni bring spin–orbit coupling. On 16 simple solids' measured cells, ours missed measured gaps by 0.13 eV on average, 0.4 at worst, allowing for omitted zero-point motion. Quantum ESPRESSO gives the energies, Wannier90 the function, pydefect the images' term and our DFT code the bands. Our own scripts find the share and the function's level and spread, and take spin–orbit coupling and off-mesh edges from a simpler hybrid.", "caveats": ["With r²SCAN's permittivity in place of a hybrid's, this version's gaps lay 0.1 eV under the published method's on average in 16 solids, and 0.3 eV under at most."]}, "notes": ["The crystal as relaxed in r²SCAN+rVV10 was calculated, with no atom moved, in a hybrid based on PBE whose share of exact exchange changes smoothly with the distance between electrons, from one value to another, and is half-way at 1.3 Å. That distance, set by a range parameter of 0.2 per bohr, is held fixed. Quantum ESPRESSO and Wannier90 tuned the share, and our DFT code gave the bands.", "None of the solids behind this hybrid's stated error has an element beyond Ba, so its error here may be larger."], "structure": {"cell": {"a": 6.035, "b": 4.132, "c": 7.586, "beta": 101.66}, "sites": [["Bi", "2e", 0.193, 0.25, 0.406], ["Cd", "2e", 0.1616, 0.25, 0.9083], ["O", "2e", 0.956, 0.25, 0.5921], ["O", "2e", 0.9876, 0.25, 0.1467], ["Cl", "2e", 0.5448, 0.25, 0.8171]], "relaxed_in": "r²SCAN+rVV10", "starting_structure": "a measured one from the Crystallography Open Database"}, "values": {"band_gap_by_the_optimally_tuned_hybrid_in_eV": 4.53, "excess_of_the_least_direct_gap_over_the_band_gap_by_the_optimally_tuned_hybrid_in_eV": 0.13, "tuned_share_of_exact_exchange_at_short_range_in_%": 20.9, "spread_of_the_Wannier_function_that_it's_tuned_on_in_Å²": 1.57}, "notes_on_the_results": {"notes": ["At long range the share is 22.4%, the inverse of the electronic permittivity, which by perturbation theory in r²SCAN is 4.46, the mean of the principal values 4.14, 4.61 and 4.63.", "The share at short range was tuned on a Wannier function of the topmost isolated valence bands (9 per formula unit). Of the functions nearest to O, which make up 88% of the levels near the valence top, it had the highest mean level in a first trial. Its centre is at O, and its spread is 1.57 Å².", "In exact theory, taking an electron out of the highest filled level costs just that level's depth. A solid's bands are too spread out to show whether a hybrid obeys this, so it is asked of the function. In a cell of 40 atoms, with 0.51 eV added for the hole's periodic images, taking the electron out cost 0.11 eV more than the depth at a share of 18%, and 0.31 eV less than the depth at a share of 29%. A straight line through those gives the tuned share, 20.9%. An error of a tenth in the images' term would move that by 1.3 points.", "Band gap in the tuned hybrid, with spin–orbit coupling: 4.53 eV, indirect, from a point near k = (0.19, 0, 0.23) to the zone-boundary point k = (0, 0, 0.5). At their nearest, the two edges' k-points lie 0.28 Å⁻¹ apart. The least direct gap is 4.66 eV, at the zone-boundary point k = (0, 0, 0.5). Without the coupling the band gap is 4.63 eV. Here k is in the reciprocal axes of the conventional cell."]}, "run_times": {"this_calculation": ["Our DFT code, r²SCAN DFPT permittivity and Born charges with their ground state (10 atoms, 48 k-points, 48-point k-mesh for the density and further k-points of its own for the field's response): 30 s on 16 vCPUs (Intel Xeon).", "pydefect, image-charge correction: 2 s on 4 vCPUs (Intel Xeon).", "Our DFT code, PBE-based global hybrid single point with band energies (10 atoms, 45 k-points, bands at 11 k-points): 1.7 min on 16 vCPUs (Intel Xeon).", "Our DFT code, range-separated hybrid single point (10 atoms, 45 k-points): 29 s on 16 vCPUs (Intel Xeon).", "Our DFT code, r²SCAN+SOC single point with band energies (10 atoms, 36 k-points, with a search for the band edges over many further k-points): 16 s on 16 vCPUs (Intel Xeon).", "Our DFT code, PBE-based global hybrid+SOC single point with band energies (10 atoms, 45 k-points, bands at 2 k-points): 5.2 min on 16 vCPUs (Intel Xeon)."]}}